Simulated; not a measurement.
{"formula": "SrAg2PdF6", "space_group": "P2_1/c", "property": "band gap", "method": {"name": "HSE06, without phonons or spin–orbit coupling, but for the values that name the coupling", "program": "dft", "known_error": "We have no test on such crystals, and in our tests on nine compounds of Pd, Pt or Ir without moments, none an oxide, fluoride or chloride, HSE06 missed the measured gap by 0.3 eV on average, either way."}, "notes": ["If this gap lies between the filled and the empty d levels of Pd, excitations within that shell can absorb light far below it.", "HSE06's band edges were sought on its k-mesh, at points where the ground state's bands lie at or near their edges, and where its own levels pointed to a narrower gap. So a place that symmetry doesn't fix is usually taken from those bands, and is only rough.", "Coordinates of k are in the reciprocal axes of the conventional cell."], "values": {"band_gap_eV": 3.14, "gap_type": "indirect", "valence_top_at": "Γ", "conduction_bottom_at": "near k = (0.24, 0.12, 0.19)", "least_direct_gap_eV": 3.22, "least_direct_gap_at": "near k = (0.13, 0.07, 0.22)", "band_gap_with_spin_orbit_eV": 3.11}, "structure": {"cell": {"a": 4.201, "b": 6.037, "c": 12.336, "beta": 99.37}, "sites": [["Ag", "4e", 0.3183, 0.0796, 0.7289], ["Sr", "2a", 0, 0, 0], ["Pd", "2d", 0.5, 0, 0.5], ["F", "4e", 0.1013, 0.6283, 0.9193], ["F", "4e", 0.172, 0.0166, 0.1989], ["F", "4e", 0.4376, 0.1993, 0.9347]], "relaxed_in": "r²SCAN", "starting_structure": "a calculated one from the Alexandria database"}, "ground_state": {"method": "r²SCAN", "program": "dft", "energy_above_hull_meV_per_atom": 58, "band_gap_eV": 1.51, "magnetic_order": "none"}, "notes_on_the_results": {"notes": ["The gap with spin–orbit coupling is HSE06's, less the 0.03 eV that the coupling takes from the gap in r²SCAN on this structure."]}, "run_times": {"this_property": ["HSE06 single point with band energies (20 atoms, 36 k-points, bands at 8 k-points): 39 s on 16 vCPUs (AMD EPYC).", "r²SCAN+SOC single point with band energies (20 atoms, 36 k-points, with a search for the band edges over many further k-points): 22 s on 16 vCPUs (AMD EPYC).", "Together these used 16 vCPU-minutes.", "Of these, the runs added for a study of the band edges with spin–orbit coupling (methods run: r²SCAN+SOC) used 5.9 vCPU-minutes.", "A calculation may also rest on runs that weren't added for it."]}}